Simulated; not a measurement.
{"formula": "CaNi2F6", "space_group": "P-31m", "property": "electronic permittivity and Born charges", "method": {"name": "HSE06 perturbation theory, with the ions held, on the structure from r²SCAN+U (U = 2.4 eV on Ni), in its magnetic order", "program": "dft", "known_error": "In our tests of HSE06 on 15 magnetic insulators, beside four in which it gave no value or didn't finish, the electronic permittivity was typically 6% from the measured one, and no crystal's mean error was much over 10%, except in two compounds of Eu, whose values were 20 and 51% too high."}, "notes": ["The indices and the reflectance, at normal incidence, hold well below the gap and above the vibrations, and the polarisability is by Clausius and Mossotti's relation. A single permittivity is a mean over directions, and the single index and the reflectance follow from the mean electronic permittivity. The principal indices are listed lowest first, and the birefringence is their spread.", "Tensors have x along a and y in the plane of a and b, and a Born tensor is that of the atom at its site's listed position, with a row for each direction of the field.", "The structure's stability wasn't tested in HSE06.", "The remaining notes are on the crystal's structure and ground state.", "In our tests on five chlorides and bromides, the gap in r²SCAN with a U was up to 1.5 eV too narrow. We have tested no fluoride, whose gap may be several eV too narrow.", "r²SCAN+U can choose the wrong magnetic order, or give one to a crystal that really has none."], "caution": "The crystal's structure or ground state is in some doubt; see the notes after the results.", "values": {"electronic_permittivity": 2.21, "refractive_index": 1.49, "principal_refractive_indices": [1.462, 1.498, 1.498], "birefringence": 0.036, "reflectance_below_the_gap": 0.038, "electronic_polarisability_Å3_per_formula_unit": 7.83, "electronic_permittivity_tensor": [[2.24, 0, 0], [0, 2.24, 0], [0, 0, 2.14]], "born_charges_e": [{"site": "Ca", "mean": 2.45, "tensor": [[2.36, 0, 0], [0, 2.36, 0], [0, 0, 2.64]]}, {"site": "Ni", "mean": 2.03, "tensor": [[2.19, 0, 0], [0, 2.19, 0], [0, 0, 1.73]]}, {"site": "F", "mean": -1.09, "tensor": [[-1.02, 0, -0.36], [0, -1.22, 0], [-0.38, 0, -1.02]]}]}, "structure": {"cell": {"a": 5.188, "c": 4.902}, "sites": [["Ca", "1a", 0, 0, 0], ["Ni", "2d", "1/3", "2/3", 0.5], ["F", "6k", 0.3525, 0, 0.2765]], "relaxed_in": "r²SCAN+U (U = 2.4 eV on Ni)", "starting_structure": "a calculated one from the Alexandria database"}, "ground_state": {"method": "r²SCAN+U", "program": "dft", "energy_above_hull_meV_per_atom": 15, "magnetic_order": "ferromagnetic", "kind_of_order_is_decided_in_this_method": false}, "notes_on_the_results": {"notes": ["The remaining notes are on the crystal's structure and ground state.", "The magnetic order is undecided, since the lowest states are too close to rank with confidence.", "The gap depends on the order: in r²SCAN+U and on the same k-points, another state, with opposed spins and no net moment, has a gap that is 0.09 eV wider."]}, "run_times": {"this_property": ["HSE06 single point (9 atoms, 3×3×3 k-mesh, spin-polarised): 9 s on 16 vCPUs (AMD EPYC).", "HSE06 DFPT permittivity and Born charges with their ground state (9 atoms, 3×3×3 k-mesh, further k-points of its own for the field's response, spin-polarised): 76 s on 16 vCPUs (AMD EPYC).", "Together these used 23 vCPU-minutes."]}}